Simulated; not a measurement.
{"formula": "BaPdZn2", "space_group": "Cmcm", "property": "orbital make-up of the electronic states", "method": {"name": "r²SCAN, with Löwdin's projections of the states", "program": "our DFT code", "known_error": "In our tests on 61 crystals, our DFT code and VASP agreed within 0.05 eV on a centre and 1 point on a share nine times in ten, but another choice of orbitals often changes a share by 10 to 60% of itself, and typically moves a centre by 0.1 eV, or by 0.3 for an early metal's d and 0.7 for a metal's p."}, "notes": ["Our DFT code projects the states on free atoms' orbitals, made orthogonal by Löwdin's method, and our own script averages over energy, so counts and shares are approximate.", "A shell's centre is the mean energy of the middle 80% of its filled states, over all its element's atoms, and its marks are the means around their 10% and 90% points. Its count includes its share of the bonds, so a formally empty shell has one too.", "In our tests against measurement (in arXiv:1505.05245 and arXiv:2007.11150), r²SCAN put the d states of Zn and Cd 1.6 to 3.2 eV too high.", "Energies are from the Fermi level, and states are counted down to −12 eV, or −17 for Ba 5p and Zn 3d. A shell may have gaps between its marks, so its centre is a mean and needn't be a level. Weight in a distant band can pull a mark far out, and the centre too.", "Densities of states are of both spins, and are converged to about 5%, except beside narrow peaks and in dips. Those at the Fermi level are averaged over about 0.1 eV, so beside a steep edge they take in its tail.", "The empty d shell of Ba is projected on for the shares, and not for the counts.", "The d shell of Ba is wide enough to take in part of the neighbours' states, so its weight at the Fermi level can be too high.", "These states are calculated without spin–orbit coupling, which would split Ba 5p."], "caution": "Some of these results are doubtful; see the notes after them.", "structure": {"cell": {"a": 4.208, "b": 11.588, "c": 7.7}, "sites": [["Ba", "4c", 0, 0.0484, 0.25], ["Pd", "4c", 0, 0.7818, 0.25], ["Zn", "8f", 0, 0.3135, 0.0595]], "relaxed_in": "r²SCAN", "starting_structure": "a calculated one from the Open Quantum Materials Database"}, "values": {"filled_shells": {"Ba 5p": {"electrons_per_atom": 6.0, "centre_eV": -14.01, "lower_mark_eV": -14.3, "upper_mark_eV": -13.8}, "Pd 4d": {"electrons_per_atom": 9.6, "centre_eV": -3.21, "lower_mark_eV": -4.6, "upper_mark_eV": -2.3}, "Zn 3d": {"electrons_per_atom": 10.0, "centre_eV": -7.34, "lower_mark_eV": -7.6, "upper_mark_eV": -7.0}}, "states_at_the_fermi_level_per_eV_per_atom": 0.45, "mean_states_per_eV_per_atom_in_ranges_from_the_fermi_level": {"−1.5 to 0 eV": 0.4, "−0.3 to 0 eV": 0.49, "0 to 0.3 eV": 0.46, "0 to 1.5 eV": 0.52}, "shares_at_the_fermi_level_percent": {"Ba 5d": 39, "Pd 4d": 7, "Zn 3d": 1, "the rest": 53}, "states_at_the_fermi_level_per_eV_per_atom_of_its_element": {"Ba 5d": 0.71, "Pd 4d": 0.13, "Zn 3d": 0.006}}, "ground_state": {"method": "r²SCAN", "program": "our DFT code", "energy_above_hull_meV_per_atom": 0, "magnetic_order": "none"}, "notes_on_the_results": {"notes": ["Within 1.5 eV of the Fermi level the density of states, per eV and atom and averaged over about 0.1 eV, is highest (0.69) at +1.30 eV. Within 1.5 eV of the Fermi level it is lowest (0.29) at −1.30 eV.", "The rest of the states lies in shells that aren't named, such as most elements' outer s, or in no orbital, as between the atoms. At the Fermi level it is so large that the named shells are a poor description. Most metals' empty p shells aren't projected on, so their neighbours' counts and shares take in part of that weight."]}, "run_times": {"this_property": ["Our DFT code, r²SCAN single point with density of states, 2 runs (8 atoms, 405 k-points, 2,601-point k-mesh for the density of states): 27 to 36 s each on 16 vCPUs (AMD EPYC).", "Of these, the runs added for the analysis of the shells (methods run: r²SCAN) used 7.2 vCPU-minutes.", "Of these, the runs added for the analysis of the Fermi level (methods run: r²SCAN) used 9.6 vCPU-minutes.", "A calculation may also rest on runs that weren't added for it."]}}